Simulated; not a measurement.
{"formula": "Ba2Zn2As2O", "space_group": "C2/m", "property": "spin–orbit splittings at the band edges", "method": {"name": "r²SCAN with spin–orbit coupling", "program": "dft", "known_error": "In our tests on 11 semiconductors with no atom heavier than tellurium, r²SCAN's split-off energies were typically 5% under the measured ones (in Carrier and Wei, arXiv:cond-mat/0403409), while its gaps are usually too narrow, and its spin splittings have had only one test against measurement (Sakano et al., arXiv:1205.3005)."}, "notes": ["The bands, and so the gap, were made self-consistent with spin–orbit coupling, with no atom moved.", "The crystal has an inversion, which with time reversal keeps every level twofold, so no band's spins are split.", "Coordinates of k are in the reciprocal axes of the conventional cell.", "The remaining notes are on the crystal's structure and ground state.", "The gap of an oxide of Zn, Cd, In or tetravalent Sn in r²SCAN is often half the real one."], "values": {"r²SCAN_gap_without_the_coupling_eV": 1.11, "r²SCAN_gap_with_the_coupling_eV": 1.05, "valence_top_at": "Γ", "conduction_bottom_at": "zone-boundary point k = (1, 0, 0)", "valence_spin_splitting_meV": 0, "valence_spin_splitting_coefficient_α_eV_Å": 0, "conduction_spin_splitting_meV": 0, "conduction_spin_splitting_coefficient_α_eV_Å": 0}, "structure": {"cell": {"a": 12.228, "b": 4.127, "c": 7.495, "beta": 122.56}, "sites": [["Ba", "4i", 0.4558, 0, 0.7148], ["Zn", "4i", 0.1906, 0, 0.081], ["As", "4i", 0.1907, 0, 0.7293], ["O", "2a", 0, 0, 0]], "relaxed_in": "r²SCAN", "starting_structure": "a calculated one, made by putting other elements into a structure from the Materials Project or the Crystallography Open Database and relaxing it with the learned potential PET-OMat"}, "ground_state": {"method": "r²SCAN", "program": "dft", "energy_above_hull_meV_per_atom": 0, "magnetic_order": "none"}, "notes_on_the_results": {"notes": ["Without the coupling, neither edge is a threefold level that lies clear of the other bands, so no split-off energy is given."]}, "run_times": {"this_property": ["r²SCAN+SOC single point with band energies (7 atoms, 60 k-points, with a search for the band edges over many further k-points): 11 s on 16 vCPUs (AMD EPYC)."]}}